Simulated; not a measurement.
{"material": "amorphous SiO₂/largely crystalline HfO₂ with an oxide layer of 50% Ca and 50% Zr", "family": "dipole layers between amorphous silica and largely crystalline hafnia", "design": {"dopant": "Zr", "codopant": "Ca", "share": 50}, "added_cations_1e14_per_cm2": {"Ca": 3.63, "Zr": 3.63}, "method": "Learned potentials made this structure. NEP89 quenched the two films, and PET-MAD relaxed them, and then, with every mass set to 25 u, melted the middle of the stack at 5000 K, held it at 3200 K for 4.5 ps, cooled it to 1400 K in 9 ps and then to 100 K, and relaxed it. r²SCAN at 500 eV (PAW, Γ point, dipole correction) then relaxed it for up to 12 steps, towards 0.12 eV/Å. Atoms tagged 0 stayed where the potentials put them, and those tagged 2 moved as one body. The undoped stacks' and crystalline oxides' values were calculated beforehand in the DFT code, with the same PAW files. A threshold shift is the vacuum step of a blank, which is the same stack with a layer of HfO₂, less this stack's.", "check_against_measurements": "This method missed its check: for six elements, differences between mean shifts were 0.32 V off, where 0.25 was allowed and predicting no change gives 0.44. That supports a large change's direction, and not its size. The other quantities are unchecked. No measured shift was compared for Ca. No measured shift was compared for Zr.", "limits": "There is no silicon channel, gate metal or fixed charge, and the layer was put at the interface by hand. The potentials have no explicit long-range electrostatics. PET-MAD's energies favour large dipoles more than r²SCAN's do, so it probably exaggerates differences between layers. The slab's free faces can set its gap. The melt's height is fixed by an assumed volume for each oxide, which the added thickness mostly repeats.", "note": "This is one small glass. Its step scatters from glass to glass by 0.6 to 1.2 V, depending on the layer, so only the mean of many is a prediction. A state's shares are as the DFT code divides it among the atoms, and another division would give other shares.", "zero_of_the_shifts": "The blank only adds HfO₂ to HfO₂, which should shift nothing, yet its vacuum step lies 0.26 ± 0.05 V from that of the stack with no layer, for an unknown cause. So the zero of these shifts is unsure by about that much, and those from the blank were mostly more negative than the measured ones.", "threshold_shift_of_all_cells_V": {"mean": -0.482, "standard_error": 0.075, "cells": 127, "mean_from_the_stack_with_no_layer": -0.213}, "r2SCAN": {"vacuum_step_hafnia_less_silica_eV": 0.368, "slab_gap_eV": 3.73, "highest_filled_state_shares": {"O": 0.95, "Si": 0.0, "Hf": 0.05, "Ca": 0.0, "Zr": 0.0}, "lowest_empty_state_shares": {"O": 0.66, "Si": 0.32, "Hf": 0.0, "Ca": 0.03, "Zr": 0.0}, "threshold_shift_V": -1.927, "largest_force_left_eV_per_angstrom": 0.11, "dopants": {"Ca": {"effective_coordination_number": 5.3, "oxygen_bond_angstrom": 2.338, "share_of_its_oxygens_on_Si": 0.32, "share_of_its_oxygens_on_Hf": 0.63}, "Zr": {"effective_coordination_number": 5.5, "oxygen_bond_angstrom": 2.095, "share_of_its_oxygens_on_Si": 0.22, "share_of_its_oxygens_on_Hf": 0.67}}, "Si_O_Si_bridges": 44, "oxygens_on_one_Si": 8, "O_O_bonds": 0}, "structure_from_the_learned_potentials": {"cell_angstrom": [10.5, 10.5, 29.0], "elements": "O O Si O O O O Si Si O O Si O O O Si O O Si Si Si O O Si O O O Si O O Si Si O O O O O Si Si O O O Si Si O O Si O O Si O O O O O O O O O Si O Si Si O O O O Si Si O O Si O Hf O Hf O Hf Hf O O Hf Hf O O O O Hf O O O O O O O Hf O Hf O Hf O Hf O O Hf O O Hf O O O Hf O Hf O O O O O Hf O O O Hf O O O O Hf Hf O Hf Hf Hf O O O Hf O O O O O Hf O Ca Ca Zr Zr O Ca O O O O O Zr O O Ca O O Zr O", "tags": "01110100010100111001001000001100110001001010111011101010000110101111011111221112112122221122211211111212211122222222111112111212122112122221122211111111111111111111", "positions_angstrom": [[2.293, 9.936, 7.243], [7.967, 0.581, 9.857], [5.662, 5.484, 12.384], [2.963, 4.841, 11.204], [10.026, 10.475, 7.449], [9.582, 5.743, 12.078], [7.614, 9.796, 6.14], [3.198, 8.731, 6.649], [0.568, 2.601, 8.716], [6.824, 8.842, 12.525], [9.346, 1.275, 5.352], [5.645, 9.081, 11.475], [1.461, 1.271, 8.724], [9.196, 4.045, 5.483], [8.463, 1.423, 14.63], [6.507, 6.611, 9.779], [7.142, 5.855, 13.0], [6.15, 9.936, 8.295], [1.002, 10.329, 8.143], [8.994, 2.371, 13.466], [3.392, 6.002, 7.525], [3.493, 7.612, 7.802], [1.434, 9.29, 18.038], [0.441, 7.893, 5.849], [5.853, 1.203, 6.334], [0.282, 7.858, 7.49], [1.754, 5.787, 7.592], [6.083, 5.442, 6.791], [4.988, 3.999, 12.741], [5.523, 0.094, 10.706], [0.398, 6.431, 8.301], [9.341, 2.633, 6.272], [5.818, 5.499, 10.771], [3.792, 2.758, 10.476], [2.081, 8.043, 5.577], [0.166, 2.857, 7.174], [4.703, 9.292, 6.167], [3.044, 4.069, 9.728], [6.062, 10.117, 6.679], [10.09, 9.16, 5.268], [1.753, 1.629, 15.109], [6.029, 2.026, 8.794], [1.506, 2.701, 13.962], [9.2, 10.286, 6.043], [0.978, 9.424, 9.514], [1.542, 3.744, 9.283], [0.394, 9.43, 11.065], [9.614, 5.577, 7.705], [10.203, 0.39, 11.211], [3.638, 3.536, 11.96], [9.788, 2.492, 9.703], [6.267, 6.156, 8.234], [4.78, 6.539, 13.21], [4.55, 5.86, 6.324], [4.256, 9.127, 12.276], [10.116, 6.56, 5.337], [7.469, 5.895, 6.018], [5.995, 3.833, 6.795], [8.076, 2.392, 7.252], [6.422, 0.566, 9.431], [5.818, 8.012, 10.224], [9.087, 5.544, 6.128], [9.079, 1.406, 10.691], [3.85, 4.76, 8.495], [9.737, 8.31, 11.28], [0.1, 2.374, 13.227], [8.107, 6.637, 10.051], [9.503, 6.786, 10.844], [6.465, 2.39, 7.277], [8.376, 2.09, 11.974], [0.286, 6.438, 9.882], [8.702, 5.441, 13.4], [8.284, 4.401, 18.274], [6.656, 3.037, 18.416], [4.686, 0.554, 21.723], [8.178, 1.815, 23.302], [2.735, 6.425, 15.583], [1.165, 6.013, 19.538], [4.693, 6.1, 19.621], [6.424, 2.966, 23.731], [1.6, 4.232, 14.378], [8.177, 0.287, 19.426], [9.924, 4.401, 22.2], [1.215, 4.37, 18.289], [4.685, 5.803, 21.717], [9.931, 0.525, 23.676], [1.175, 0.559, 21.718], [4.68, 7.063, 23.299], [6.272, 4.564, 19.925], [9.916, 9.933, 20.063], [9.934, 8.216, 23.729], [8.181, 8.531, 21.916], [4.683, 8.53, 21.91], [4.8, 2.218, 18.947], [6.656, 6.418, 15.623], [4.679, 1.815, 23.302], [4.7, 9.156, 17.961], [4.591, 0.162, 19.269], [7.105, 1.187, 17.624], [8.175, 5.096, 16.31], [4.757, 8.136, 15.527], [1.176, 1.816, 23.301], [6.501, 3.902, 16.601], [1.175, 3.283, 21.909], [1.177, 7.066, 23.296], [1.141, 2.276, 19.511], [10.062, 9.789, 15.91], [1.458, 4.98, 16.277], [6.435, 0.525, 23.674], [4.678, 3.277, 21.907], [2.928, 5.774, 23.661], [9.931, 9.653, 22.202], [8.174, 5.809, 21.718], [2.927, 4.396, 22.197], [8.176, 3.282, 21.911], [1.17, 5.806, 21.716], [8.312, 2.29, 19.484], [9.944, 7.055, 19.609], [6.469, 7.166, 19.442], [1.188, 0.264, 19.488], [2.674, 1.021, 17.972], [2.928, 8.213, 23.727], [3.127, 3.896, 16.799], [2.86, 3.015, 18.567], [9.95, 4.559, 20.113], [6.429, 5.774, 23.675], [2.922, 7.1, 19.408], [6.428, 8.215, 23.732], [3.011, 7.857, 17.126], [6.434, 9.649, 22.205], [8.186, 0.558, 21.72], [9.995, 3.132, 18.509], [8.228, 5.992, 19.577], [6.427, 4.4, 22.201], [10.058, 1.088, 17.832], [9.926, 2.967, 23.729], [2.928, 0.524, 23.669], [8.18, 7.063, 23.303], [2.927, 2.965, 23.727], [6.375, 10.13, 20.058], [10.004, 4.036, 16.509], [1.18, 8.533, 21.905], [9.925, 5.775, 23.671], [2.931, 9.649, 22.202], [3.175, 4.525, 19.99], [9.964, 8.195, 17.626], [4.701, 5.18, 15.688], [8.299, 0.17, 16.22], [1.338, 0.12, 16.377], [2.384, 9.15, 15.636], [3.115, 0.342, 11.419], [4.718, 6.461, 17.608], [7.167, 9.124, 15.595], [2.743, 2.47, 12.8], [1.19, 6.697, 17.484], [8.508, 3.887, 13.84], [6.212, 7.875, 14.27], [1.595, 9.32, 12.096], [2.953, 9.992, 20.147], [2.871, 7.993, 13.726], [8.192, 6.715, 17.542], [9.18, 6.144, 14.74], [6.378, 7.944, 17.331], [7.998, 9.329, 17.978]]}, "structure_after_r2SCAN": {"cell_angstrom": [10.5, 10.5, 29.0], "elements": "O O Si O O O O Si Si O O Si O O O Si O O Si Si Si O O Si O O O Si O O Si Si O O O O O Si Si O O O Si Si O O Si O O Si O O O O O O O O O Si O Si Si O O O O Si Si O O Si O Hf O Hf O Hf Hf O O Hf Hf O O O O Hf O O O O O O O Hf O Hf O Hf O Hf O O Hf O O Hf O O O Hf O Hf O O O O O Hf O O O Hf O O O O Hf Hf O Hf Hf Hf O O O Hf O O O O O Hf O Ca Ca Zr Zr O Ca O O O O O Zr O O Ca O O Zr O", "tags": "01110100010100111001001000001100110001001010111011101010000110101111011111221112112122221122211211111212211122222222111112111212122112122221122211111111111111111111", "positions_angstrom": [[2.293, 9.936, 7.243], [7.983, 0.583, 9.836], [5.719, 5.544, 12.375], [2.992, 4.889, 11.177], [10.026, 10.475, 7.449], [9.599, 5.755, 12.001], [7.614, 9.796, 6.14], [3.198, 8.731, 6.649], [0.568, 2.601, 8.716], [6.906, 8.872, 12.424], [9.346, 1.275, 5.352], [5.678, 9.108, 11.439], [1.461, 1.271, 8.724], [9.196, 4.045, 5.483], [8.551, 1.482, 14.536], [6.522, 6.654, 9.764], [7.198, 5.914, 12.96], [6.15, 9.936, 8.295], [1.002, 10.329, 8.143], [9.044, 2.464, 13.396], [3.392, 6.002, 7.525], [3.493, 7.612, 7.802], [1.578, 9.436, 17.974], [0.441, 7.893, 5.849], [5.853, 1.203, 6.334], [0.282, 7.858, 7.49], [1.754, 5.787, 7.592], [6.083, 5.442, 6.791], [5.053, 4.05, 12.707], [5.536, 0.126, 10.694], [0.398, 6.431, 8.301], [9.341, 2.633, 6.272], [5.875, 5.534, 10.758], [3.827, 2.794, 10.476], [2.081, 8.043, 5.577], [0.166, 2.857, 7.174], [4.703, 9.292, 6.167], [3.046, 4.075, 9.732], [6.062, 10.117, 6.679], [10.09, 9.16, 5.268], [1.74, 1.802, 15.073], [6.029, 2.026, 8.794], [1.523, 2.854, 13.908], [9.2, 10.286, 6.043], [0.963, 9.418, 9.494], [1.55, 3.74, 9.281], [0.428, 9.474, 11.063], [9.614, 5.577, 7.705], [10.222, 0.427, 11.188], [3.69, 3.607, 11.954], [9.776, 2.506, 9.67], [6.267, 6.156, 8.234], [4.837, 6.592, 13.191], [4.55, 5.86, 6.324], [4.326, 9.17, 12.291], [10.116, 6.56, 5.337], [7.469, 5.895, 6.018], [5.995, 3.833, 6.795], [8.076, 2.392, 7.252], [6.434, 0.573, 9.426], [5.783, 8.037, 10.181], [9.087, 5.544, 6.128], [9.083, 1.425, 10.673], [3.85, 4.76, 8.495], [9.795, 8.342, 11.309], [0.145, 2.52, 13.114], [8.126, 6.763, 10.003], [9.516, 6.843, 10.821], [6.465, 2.39, 7.277], [8.388, 2.161, 11.922], [0.299, 6.47, 9.869], [8.751, 5.505, 13.349], [8.411, 4.542, 18.197], [6.783, 3.187, 18.348], [4.826, 0.718, 21.638], [8.318, 1.979, 23.217], [2.83, 6.561, 15.522], [1.301, 6.138, 19.466], [4.819, 6.264, 19.555], [6.564, 3.13, 23.646], [1.642, 4.393, 14.284], [8.301, 0.443, 19.37], [10.064, 4.565, 22.115], [1.338, 4.502, 18.196], [4.825, 5.967, 21.633], [10.071, 0.689, 23.592], [1.315, 0.723, 21.634], [4.82, 7.227, 23.214], [6.411, 4.726, 19.843], [10.054, 10.093, 19.964], [10.074, 8.38, 23.644], [8.321, 8.695, 21.831], [4.823, 8.694, 21.826], [4.926, 2.387, 18.859], [6.761, 6.584, 15.58], [4.819, 1.98, 23.217], [4.831, 9.311, 17.881], [4.722, 0.332, 19.179], [7.234, 1.347, 17.543], [8.275, 5.262, 16.258], [4.81, 8.27, 15.437], [1.316, 1.98, 23.216], [6.613, 4.066, 16.539], [1.315, 3.447, 21.825], [1.317, 7.23, 23.211], [1.28, 2.423, 19.426], [10.165, 9.882, 15.858], [1.561, 5.127, 16.208], [6.575, 0.689, 23.589], [4.818, 3.441, 21.822], [3.067, 5.938, 23.577], [10.071, 9.817, 22.118], [8.314, 5.973, 21.634], [3.066, 4.56, 22.112], [8.315, 3.446, 21.827], [1.31, 5.97, 21.631], [8.441, 2.439, 19.408], [10.077, 7.179, 19.572], [6.598, 7.316, 19.369], [1.337, 0.419, 19.43], [2.81, 1.166, 17.883], [3.068, 8.377, 23.643], [3.234, 4.031, 16.695], [2.986, 3.164, 18.474], [10.09, 4.693, 20.02], [6.569, 5.938, 23.59], [3.046, 7.254, 19.339], [6.568, 8.379, 23.648], [3.121, 8.02, 17.066], [6.574, 9.813, 22.12], [8.326, 0.722, 21.636], [10.118, 3.27, 18.419], [8.355, 6.127, 19.509], [6.567, 4.564, 22.117], [10.19, 1.244, 17.721], [10.066, 3.131, 23.644], [3.068, 0.688, 23.585], [8.32, 7.227, 23.218], [3.067, 3.129, 23.642], [6.498, 10.293, 19.972], [10.108, 4.193, 16.432], [1.32, 8.697, 21.82], [10.065, 5.939, 23.587], [3.071, 9.813, 22.118], [3.298, 4.684, 19.892], [10.092, 8.357, 17.641], [4.808, 5.328, 15.653], [8.412, 0.283, 16.166], [1.424, 0.252, 16.325], [2.476, 9.296, 15.563], [3.184, 0.415, 11.531], [4.834, 6.634, 17.54], [7.238, 9.274, 15.524], [2.78, 2.56, 12.788], [1.298, 6.844, 17.424], [8.546, 3.962, 13.799], [6.282, 8.018, 14.232], [1.651, 9.398, 12.064], [3.104, 10.154, 20.061], [2.919, 8.033, 13.725], [8.332, 6.876, 17.486], [9.268, 6.252, 14.645], [6.505, 8.094, 17.288], [8.112, 9.483, 17.912]]}, "run_times": ["melt and quench of 2 cells with the learned potential PET-MAD, 64 runs (164 atoms): 1,963 to 5,732 s each on 4 vCPUs (AMD EPYC, Intel Xeon).", "r²SCAN relaxation, 127 runs (164 atoms): 104 to 916 s each on 16 vCPUs (AMD EPYC, Intel Xeon).", "HSE06 single point, 4 runs (164 atoms): 477 to 692 s each on 16 vCPUs (AMD EPYC, Intel Xeon)."]}